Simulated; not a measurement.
{"formula": "WMo3", "space_group": "P4/mmm", "property": "surface energy and work function", "of": {"face": "(0 0 1)", "termination": "half a plane of Mo, with Mo at 1.57 Å and W at 3.15 Å beneath it as cut"}, "method": {"name": "r²SCAN on a slab", "program": "dft", "known_error": "In our r²SCAN tests, work functions were 0.2 eV too low on average and up to 0.7 (37 faces of 16 crystals), and five elements' mean surface energies within 21% of measurement; compounds' are untested."}, "notes": ["The surface stress is rough: in our test on one face of a metal, it went from 0.8 to 1.9 N/m with the mesh and the thickness.", "The cut leaves half of one plane on each side, and a face that ends in a whole plane can have very different values.", "The cut breaks 70.3 Mo–Mo (2.73 to 3.16 Å) and 10.0 W–Mo (3.16 Å) bonds per nm², for the two new faces together.", "The slab is bare and stoichiometric. A learned potential (PET-OMat) chose its cut and starting positions, from which r²SCAN relaxed it. A reconstruction may have been missed, and no other thickness was tried.", "The values leave out spin–orbit coupling."], "structure": {"cell": {"a": 3.155, "c": 6.31}, "sites": [["W", "1a", 0, 0, 0], ["Mo", "1b", 0, 0, 0.5], ["Mo", "2h", 0.5, 0.5, 0.2506]], "relaxed_in": "r²SCAN", "starting_structure": "a calculated one from the Alexandria database", "slab": {"atoms": 16, "thickness_A": 12.6, "surface_cell": {"a": 4.46, "b": 4.46, "gamma": 90.0}}}, "values": {"surface_energy_J_per_m2": 3.38, "work_function_eV": 2.99, "tensile_surface_stress_averaged_over_directions_N_per_m": 4.2, "outer_atoms_move_out_from_slab_middle_A": {"Mo": -0.28}}, "ground_state": {"method": "r²SCAN", "program": "dft", "energy_above_hull_meV_per_atom": 3, "magnetic_order": "none"}, "notes_on_the_results": {"notes": ["Another cut of this face gives 3.55 J/m², as the mean of its two sides."]}, "run_times": {"this_property": ["The learned potential PET-OMat, first guess at the structure, which DFT may not use (4 atoms): 10 s on 4 vCPUs (AMD EPYC).", "The learned potential PET-OMat, screening and relaxations of candidate slabs, 4 runs (at most 112 atoms): from 20 s (1 face) to 72 s (14 faces) on 16 vCPUs, summing to 2.5 min.", "r²SCAN relaxation in a fixed cell, 4 runs (cell with vacuum): from 12 s (16 atoms, 81 k-points, 6 steps) to 59 s (40 atoms, 36 k-points, 5 steps) on 16 vCPUs, summing to 1.9 min.", "r²SCAN relaxation in a fixed cell (8 atoms, 144 k-points, cell with vacuum, 4 steps): 36 s on 4 vCPUs (Intel Xeon).", "r²SCAN single point, 3 runs (cell with vacuum): from 25 s (20 atoms, 162 k-points) to 43 s (28 atoms, 117 k-points) on 16 vCPUs, summing to 1.8 min.", "r²SCAN single point, 7 runs: from 34 s (4 atoms, 3,564 k-points) to 90 s (8 atoms, 1,890 k-points) on 4 vCPUs (Intel Xeon), summing to 6.8 min.", "Together these used 2.2 vCPU-hours.", "These runs were for 5 cuts of its faces together."]}}